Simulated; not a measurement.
{"formula": "AgGaTe2", "space_group": "P-4m2", "property": "band gap under pressure", "method": {"name": "r²SCAN+rVV10, from cells of slightly less and more volume with the shape and atoms relaxed, at 0 K", "program": "dft", "known_error": "In our tests of r²SCAN on nine mostly stiff crystals without moments, the gap's dE/d ln V was on average 1.0 eV from the measured one and its dE/dP 7 meV per GPa, though a soft crystal's error per GPa can be many times that."}, "notes": ["The remaining notes are on the crystal's structure and ground state.", "r²SCAN+rVV10 puts Cu's and Ag's filled d levels too high, so such a compound's gap is typically 0.6 to 1.1 eV too narrow, and can close."], "caution": "Some of these results are doubtful; see the notes after them.", "values": {"gap_slope_with_pressure_meV_per_GPa": 54.9, "gap_slope_with_log_volume_eV": -2.71, "least_direct_gap_slope_with_log_volume_eV": -2.71, "hydrostatic_bulk_modulus_GPa": 49.4}, "measured": ["Measured on AgGaTe2 (I-42d): bulk modulus 41.21 GPa (powder).", "Measured on AgGaTe2 (chalcopyrite, I-42d): bulk modulus 35.7 GPa."], "structure": {"cell": {"a": 4.306, "c": 6.51}, "sites": [["Ag", "1a", 0, 0, 0], ["Ga", "1c", 0.5, 0.5, 0.5], ["Te", "2g", 0, 0.5, 0.262]], "relaxed_in": "r²SCAN+rVV10", "starting_structure": "a calculated one from the Materials Project"}, "ground_state": {"method": "r²SCAN+rVV10", "program": "dft", "energy_above_hull_meV_per_atom": 32, "band_gap_eV": 0.09, "band_gap_with_spin_orbit_eV": 0.0, "magnetic_order": "none"}, "notes_on_the_results": {"notes": ["With 1% less and more volume (steps of 0.01 in ln V), and the shape and atoms relaxed, the pressure changes by +0.51 and −0.48 GPa, which is a bulk modulus of 49.4 GPa. Each 1% of volume changes a by 0.37% and c by 0.26%.", "The r²SCAN+rVV10 gap changes by +27 meV when squeezed and by −27 meV when stretched, so dE/d ln V is −2.71 eV and dE/dP is 54.9 meV per GPa.", "The gap stays direct, so the least direct gap has nearly the same slope.", "Spin–orbit coupling closes the gap in r²SCAN+rVV10, so these values, which leave it out, may be far off.", "The remaining notes are on the crystal's structure and ground state.", "The crystal lies 32 meV per atom above another structure of this formula, a measured one (COD 1509354) in space group I-42d."]}, "run_times": {"this_property": ["r²SCAN+rVV10 relaxation in a fixed cell, 5 runs (4 atoms, 1,694 k-points): from 9 s (1 step) to 18 s (3 steps) on 16 vCPUs (AMD EPYC), summing to 68 s.", "r²SCAN+rVV10 single point with band energies, 2 runs (4 atoms): 15 s (245 k-points, bands at 123 k-points) and 15 s (384 k-points, bands at 186 k-points) on 4 vCPUs (AMD EPYC).", "Together these used 20 vCPU-minutes."]}}